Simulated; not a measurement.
{"series": "Loss of PMe3 from MF3(PMe3) as a neutral molecule, in the gas", "what_changes": "the central atom, M", "about": "These values are gathered from the members' own records, and the series may have further members that aren't given here. A pair of members is compared in the methods that have both. The methods disagree on it if two put it in opposite orders, each by more than any stated margin, and it's otherwise too close to tell if one is within that margin. Signs are counted likewise. A percentage is null where the mean size is within the margin. Agreement between methods doesn't show that they're right.", "quantities": [{"quantity": "the reaction's enthalpy at 298 K, in kJ/mol", "methods_and_checks": ["Single points, in Gaussian bases, on PBE0-D3(BJ) structures, with shared vibrational and spin–orbit terms. CCSD(T) is in a triple-zeta basis, with MP2's correction to quadruple zeta. A member may never have been made. The check that follows covers only the members that are marked as within it. On 25 measured binding enthalpies of neutral ligands (mostly CO on transition metals, and amines and ethers on group 13), ωB97M-V is off by a mean of 13 kJ/mol (12%), and misses the marks that were set beforehand."], "members": [{"member": "BF3(PMe3)", "note": "It's within the check.", "ωB97M-V": 63.4, "PBE0-D3(BJ)": 75.1, "r²SCAN-D4": 74.8, "ωB97M(2)": 61.9, "CCSD(T)": 57.1}, {"member": "AlF3(PMe3)", "note": "It's within the check.", "ωB97M-V": 142.5, "PBE0-D3(BJ)": 156.4, "r²SCAN-D4": 154.0, "ωB97M(2)": 142.8, "CCSD(T)": 139.4}, {"member": "GaF3(PMe3)", "note": "It's within the check.", "ωB97M-V": 156.2, "PBE0-D3(BJ)": 166.2, "r²SCAN-D4": 168.2, "ωB97M(2)": 157.6, "CCSD(T)": 156.9}, {"member": "InF3(PMe3)", "note": "It's within the check.", "ωB97M-V": 151.5, "PBE0-D3(BJ)": 160.4, "r²SCAN-D4": 158.6, "ωB97M(2)": 153.9, "CCSD(T)": 152.0}], "agreement": {"margin": 4.0, "all methods": {"on_each_member's_sign": {"agree": 4, "disagree": 0}, "on_each_pair's_order": {"agree": 4, "disagree": 0, "too_close_to_tell": 2}}, "PBE0-D3(BJ) against ωB97M-V": {"on_each_member's_sign": {"agree": 4, "disagree": 0}, "on_each_pair's_order": {"agree": 5, "disagree": 0, "too_close_to_tell": 1}, "mean_difference": 11.1, "mean_absolute_difference_as_percent_of_the_mean_size": 8.7, "mean_absolute_difference_in_changes_between_members_as_percent_of_their_mean_size": 5.8}, "r²SCAN-D4 against ωB97M-V": {"on_each_member's_sign": {"agree": 4, "disagree": 0}, "on_each_pair's_order": {"agree": 6, "disagree": 0}, "mean_difference": 10.5, "mean_absolute_difference_as_percent_of_the_mean_size": 8.2, "mean_absolute_difference_in_changes_between_members_as_percent_of_their_mean_size": 5.1}, "ωB97M(2) against ωB97M-V": {"on_each_member's_sign": {"agree": 4, "disagree": 0}, "on_each_pair's_order": {"agree": 5, "disagree": 0, "too_close_to_tell": 1}, "mean_difference": 0.65, "mean_absolute_difference_as_percent_of_the_mean_size": 1.1, "mean_absolute_difference_in_changes_between_members_as_percent_of_their_mean_size": 4.5}, "CCSD(T) against ωB97M-V": {"on_each_member's_sign": {"agree": 4, "disagree": 0}, "on_each_pair's_order": {"agree": 6, "disagree": 0}, "mean_difference": -2.05, "mean_absolute_difference_as_percent_of_the_mean_size": 2.1, "mean_absolute_difference_in_changes_between_members_as_percent_of_their_mean_size": 8.6}}}, {"quantity": "the length of the bond that breaks, in Å", "methods_and_checks": ["Relaxed in PBE0-D3(BJ), in the DFT code. On 33 measured gas-phase bond lengths, PBE0-D3(BJ) is off by a mean of 0.009 Å (0.5%), and passes the marks that were set beforehand."], "members": [{"member": "BF3(PMe3)", "PBE0-D3(BJ)": 2.059}, {"member": "AlF3(PMe3)", "PBE0-D3(BJ)": 2.419}, {"member": "GaF3(PMe3)", "PBE0-D3(BJ)": 2.386}, {"member": "InF3(PMe3)", "PBE0-D3(BJ)": 2.586}]}]}